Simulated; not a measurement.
{"formula": "ZrNiPb", "space_group": "F-43m", "property": "spin–orbit splittings at the band edges", "method": {"name": "r²SCAN with spin–orbit coupling", "program": "dft", "known_error": "In our tests on 11 semiconductors with no atom heavier than tellurium, r²SCAN's split-off energies were typically 5% under the measured ones (in Carrier and Wei, arXiv:cond-mat/0403409), while its gaps are usually too narrow, and its spin splittings have had only one test against measurement (Sakano et al., arXiv:1205.3005)."}, "notes": ["The bands, and so the gap, were made self-consistent with spin–orbit coupling, with no atom moved.", "Coordinates of k are in the reciprocal axes of the conventional cell.", "The remaining notes are on the crystal's structure and ground state.", "Without spin–orbit coupling, the gap in r²SCAN of a compound of Pb, Bi or Po can be far wider than the real one, as it is in PbTe and Bi₂Te₃."], "values": {"r²SCAN_gap_without_the_coupling_eV": 0.46, "r²SCAN_gap_with_the_coupling_eV": 0.45, "valence_top_at": "Γ", "conduction_bottom_at": "near k = (1, 0.03, 0)", "valence_split_off_energy_eV": 0.088, "valence_spin_splitting_meV": 0, "conduction_spin_splitting_meV": 29, "conduction_spin_splitting_coefficient_α_eV_Å": 0.52}, "structure": {"cell": {"a": 6.196}, "sites": [["Zr", "4a", 0, 0, 0], ["Ni", "4c", 0.25, 0.25, 0.25], ["Pb", "4b", 0.5, 0.5, 0.5]], "relaxed_in": "r²SCAN", "starting_structure": "a calculated one from the Open Quantum Materials Database"}, "ground_state": {"method": "r²SCAN", "program": "dft", "energy_above_hull_meV_per_atom": 0, "magnetic_order": "none"}, "notes_on_the_results": {"notes": ["Without the coupling, the valence edge at Γ is a threefold level. With it, the edge there is fourfold, counting spins, and a twofold level lies 88 meV lower, which is the split-off energy.", "Without the coupling, the conduction edge isn't a threefold level that lies clear of the other bands, so it gets no split-off energy.", "Spins at the valence edge: the band's two branches lie within 1 meV of each other. At Γ the level is fourfold, or nearly, so no one linear coefficient describes it.", "Spins at the conduction edge: the band's two branches lie 29 meV apart. The edge lies 0.028 Å⁻¹ from X, where time reversal makes them meet, and 6.9 meV lower than the band there. Near X they part by 2αk, with a linear coefficient α of 0.52 eV Å across [1 0 0] and next to nothing along it. The spins turn the opposite way to k as k goes round the point, in Dresselhaus's pattern. Their component along any one axis makes up at most 50% of their squared length, with each direction of k weighted by its splitting squared. The points that are equivalent to it, or nearly, have other axes, and over them all the share is 33%. Rashba's pattern makes up 0% of the spins' squared length, with the same weights."]}, "run_times": {"this_property": ["r²SCAN+SOC single point with band energies (3 atoms, 6×6×6 k-mesh, with a search for the band edges over many further k-points): 12 s on 4 vCPUs (AMD EPYC)."]}}